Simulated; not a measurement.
{"film": "amorphous Ga₂O₃", "defect": "one H in an oxygen vacancy", "method": "Plane-wave PAW DFT in VASP 6.6.1, with the potentials In_d, Ga_d_GW, Zn, O and H, at 450 eV, in a periodic amorphous cell of about 72 metal atoms, made self-consistent at the one k-point (¼, ¼, ¼). Each run begins with a rough one in PBEsol, which in a charged cell gives a BRMIX warning, as it starts from neutral atoms. Every run is a single point at a structure that r²SCAN relaxed in our DFT code, in a cell that a learned potential had quenched. A defect's structure is a minimum from a search about one site. It needn't be the lowest there, nor its charge the stable one. The cell has one defect for about 100 O, and a uniform background cancels any charge. Its O are matched to the perfect film's by the least movement, which also names any vacant site, and a distance from the defect is from the nearest of that site and its H. r²SCAN and LAK are meta-GGAs, and HSE06 is a screened hybrid. A shift is a core electron's binding energy, as XPS sees it, less its element's mean in the perfect cell. An initial-state shift has no hole, and is that of the depth of r²SCAN's 1s level, for the metals too. A shift with the hole comes from the cost in total energy of taking an electron from one atom's O 1s, In 3d, Ga 2p or Zn 2p shell and out of the cell, while the valence electrons relax, without spin, and the atoms and the other core electrons are held. That cost less the 1s level's depth is set against its mean over eight O, or two atoms of that metal, drawn at random from the perfect cell, and the difference is added to the initial-state shift. A defect's cell is aligned with the perfect one on the levels of the half of the atoms that lie furthest from the defect. The atoms described are any hydroxyl's O, the nearest metal to any H on metal and, where electrons are trapped, the nearby metal or pair of metals whose spheres gain most s electrons in r²SCAN. Beside an H, those must also match the metals that hold the electrons in our DFT code. If that leaves no O or no metal, the most changed one is added, which is that within 4 Å whose 1s level the defect moves most, up or down. In, Ga and Zn count as bonded to O within 2.65, 2.35 and 2.5 Å, and to H within 2.45, 2.2 and 2.25, and H to O within 1.3.", "film's_making": "The film is modelled by 8 cubic, periodic and stoichiometric cells of 180 atoms, with no surface and no hydrogen of their own. A learned potential cooled each from a melt, at 10 K/ps from 1,900 to 700 K, at no pressure. r²SCAN relaxed the cells to zero pressure, though a cube keeps a shear stress of about 1 GPa, and aged them: it put a vacancy (neutral, and +2) or a proton at each O, or a hydride beside each metal atom, relaxed, undid that and relaxed again, and kept any form that was over 0.04 eV lower with no O–O or metal–metal bond. A wider search can still find lower ones. A sputtered or ALD film isn't made so, and its structure may differ.", "known_errors": "An initial-state shift can have the wrong sign beside a defect: in our first 450 or so defects, r²SCAN's hole added 0.4 to 1.0 eV at a hydroxyl, and took 0.3 to 1.0 eV from a metal with trapped electrons, 0.2 ± 0.1 from a hydride's metal and 0.1 ± 0.2 from an O beside a vacancy. Beside a charged defect that was alone, with no free carriers, the shifts would be roughly 0.2 eV higher for each positive charge and lower for each negative one, which can be 100% of them, and that isn't added. The few drawn atoms leave the zero of the shifts with a hole unsure by about 0.04 eV, or 8% of a shift of 0.5 eV. In five defects' cells, a cutoff of 600 eV or four k-points moved r²SCAN's shifts by at most 0.01 eV, or 2% of their mean size. Between gases, such shifts were within about 5% of those of PySCF with all electrons, though each metal had only two or three gases. No larger cell was tried, and no second code has repeated a film.", "lab_check": "Against hydroxyls' measured O 1s shifts in eight crystalline hydroxides and oxyhydroxides, r²SCAN's were 14% (0.16 eV) off on average, mostly too small, which passes our bar of 25%. LAK's and HSE06's were 12% off. In amorphous InGaZnO₄, ZnGa₂O₄ and ZnAl₂O₄, seven separations of O 1s from a metal's line, less the same in that metal's own oxide, were 92% (0.23 eV) off in r²SCAN, which misses that bar, though the sources themselves scatter by 0.1 to 0.3 eV. The shifts of metal–metal bonds in GaSe and InSe had the right sign and were 33% too small, but are too few for a test. No shift at a vacancy or a hydride was checked.", "series": "XPS shifts: single H atoms in oxygen vacancies in amorphous Ga₂O₃", "cell": {"name": "cell 4, site 104", "atoms_with_no_defect": "Ga72 O108", "side_Å": 12.82, "film's_density_g/cm³": 5.26}, "charge": "+1", "hydrogen_is": "H on metal", "metals_about_the_vacant_site_in_the_perfect_film": "Ga3", "atoms_within_4_Å_of_the_defect_or_described_below,_by_their_numbers_in_this_cell,_xyz_in_Å": "the vacant site: -0.29 0.00 0.15; H 179: 0.00 0.00 0.00; Ga 26: 0.86 -0.69 -1.18; Ga 65: -0.13 1.69 0.51; O 147: -2.02 0.63 0.97; Ga 32: -1.61 -1.08 1.40; O 129: 1.84 -0.66 1.64; O 158: -0.38 2.28 -1.41; O 138: 2.60 -0.25 -0.77; O 154: 0.28 1.34 2.50; O 94: -1.09 -2.65 0.60; O 83: 1.80 2.19 0.40; O 80: 0.62 0.13 -2.81; O 117: 0.57 -2.49 -1.37; O 77: -1.73 -1.28 -2.07; O 116: -0.63 -1.49 2.92; Ga 52: 2.92 0.77 1.05; Ga 54: 0.86 -0.26 3.28; O 86: -1.01 3.14 1.21; Ga 50: -1.42 -2.91 -1.24; Ga 18: -3.15 -0.08 -2.15; Ga 57: 2.61 -2.32 1.28; O 156: -3.33 1.55 -1.31; Ga 40: 0.81 2.18 -2.97; O 99: -3.43 -1.32 1.90; Ga 21: -0.81 -0.69 -3.70; Ga 56: -3.70 0.60 1.85; Ga 71: -2.08 2.87 -1.80", "atoms": [{"line": "O 1s of atom 156", "is": "the most changed O within 4 Å", "neighbours_(and_how_many_O_each_metal_has)": "Ga at 1.84 Å (4 O), Ga at 1.85 Å (4 O), Ga at 1.88 Å (4 O)", "from_the_defect_Å": 3.72, "in_the_perfect_film": "Ga at 1.81 Å (4 O), Ga at 1.83 Å (4 O), Ga at 1.92 Å (5 O)", "moved_from_there_Å": 0.15, "initial-state_shift_in_r²SCAN_eV": 0.48, "of_which_the_change_from_the_perfect_film_eV": 0.61, "shift_with_the_hole_eV": {"r²SCAN": 0.64, "LAK": 0.64, "HSE06": 0.66}}, {"line": "Ga 2p of atom 26", "is": "the nearest metal to an H on metal", "neighbours": "O at 1.83, 1.84 and 1.85 Å; H at 1.61 Å; nearest metal Ga at 2.91 Å", "from_the_defect_Å": 1.61, "in_the_perfect_film": "O at 1.82, 1.84, 1.86 and 1.88 Å; nearest metal Ga at 2.82 Å", "moved_from_there_Å": 0.23, "initial-state_shift_in_r²SCAN_eV": 0.3, "of_which_the_change_from_the_perfect_film_eV": 0.04, "shift_with_the_hole_eV": {"r²SCAN": 0.11, "LAK": 0.07, "HSE06": 0.09}}], "other_atoms_within_4_Å": {"columns": "the atom (and its neighbours), its distance from the defect in Å, its initial-state shift in r²SCAN, and the change in that from the perfect film, in eV", "rows": ["Ga 65 (5 O and 1 H, was 5 O) 1.74 0.36 0.06", "O 147 (Ga3) 2.02 0.15 0.25", "Ga 32 (4 O, was 5 O) 2.11 0.43 0.21", "O 129 (Ga3) 2.56 -0.01 -0.15", "O 158 (Ga3) 2.70 0.18 -0.26", "O 138 (Ga3) 2.72 0.10 -0.16", "O 154 (Ga3) 2.76 -0.38 0.03", "O 94 (Ga3) 2.80 0.50 0.42", "O 83 (Ga3) 2.86 0.29 -0.58", "O 80 (Ga3) 2.88 -0.11 -0.21", "O 117 (Ga3) 2.90 0.12 0.04", "O 77 (Ga3) 2.94 0.41 0.53", "O 116 (Ga4) 3.16 0.62 0.32", "Ga 52 (5 O, was 4 O) 3.20 0.15 -0.11", "Ga 54 (5 O) 3.34 0.07 0.01", "O 86 (Ga3) 3.40 -0.48 -0.48", "Ga 50 (5 O) 3.42 0.18 0.35", "Ga 18 (4 O, was 5 O) 3.67 0.21 0.44", "Ga 57 (4 O) 3.72 0.10 -0.37", "Ga 40 (5 O, was 4 O) 3.77 0.12 -0.17", "O 99 (Ga3, was Ga4) 3.83 0.56 0.53", "Ga 21 (5 O) 3.85 -0.23 0.12", "Ga 56 (4 O, was 5 O) 3.86 0.54 0.43", "Ga 71 (4 O) 3.91 0.05 0.05"]}, "initial-state_shifts_in_r²SCAN_of_the_cell's_107_O": {"mean_change_from_the_perfect_film_of_the_14_within_4_Å_eV": 0.06, "greatest_eV": {"here": 0.86, "at_the_same_sites_in_the_perfect_film": 0.87}, "number_over_+0.8_eV": {"here": 1, "at_the_same_sites_in_the_perfect_film": 2}}, "rough_addition_to_the_shifts_beside_the_defect_if_it_were_alone,_with_no_background_or_free_carriers,_as_a_point_charge_in_the_film's_calculated_static_permittivity_eV": 0.24, "mean_seconds_for_one_hole_on_16_vCPUs,_with_the_last_two_starting_from_r²SCAN's_orbitals": {"the start in PBEsol": 248, "r²SCAN": 365, "LAK": 346, "HSE06": 2410}, "run_times": ["r²SCAN ground state, with core levels and field gradients, in VASP, 2 runs (180 atoms): 483 to 599 s each on 16 vCPUs (Intel Xeon).", "single points with a core hole in r²SCAN, then LAK, then HSE06, in VASP, 2 runs (180 atoms): 2,627 to 4,114 s each on 16 vCPUs (AMD EPYC, Intel Xeon).", "LAK ground state, with core levels and field gradients, in VASP (180 atoms): 964 s on 16 vCPUs (AMD EPYC).", "HSE06 ground state, with core levels and field gradients, in VASP (180 atoms): 3,328 s on 16 vCPUs (Intel Xeon)."]}